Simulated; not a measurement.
{"formula": "NiSbF5", "space_group": "P-1", "property": "magnetic ordering temperature, exchange couplings and magnons", "method": {"name": "r²SCAN+U (U = 2.4 eV on Ni) fit to collinear orders' energies, with a classical Monte Carlo", "program": "The DFT code and UppASD 6.0.2", "known_error": "On oxides and fluorides with a U it was mostly too low, and came within a quarter of the measured ordering temperature for 7 of 9 in our first test but only 1 of 11 in a second, where it gave 0.1 to 2 times the measured one, and it was far too high for a ferromagnetic iodide."}, "notes": ["The couplings are from the energies of collinear orders, with the relaxed crystal held. 14 runs were made, in cells of up to 28 atoms. The k-meshes have 24 to 48 points.", "The magnons are from linear spin-wave theory without anisotropy.", "The Curie–Weiss temperature is much rougher than an ordering temperature, and can have the wrong sign where couplings compete.", "A coupling's neighbours are the number of such pairs that an atom of its first site has, on average.", "With the same couplings, quantum spins S would have mean-field and Curie–Weiss temperatures (S + 1)/S times as large as these classical ones.", "With a U the couplings and magnons may still be too strong. Classical spins order too low, which can hide that in the temperature.", "An element's sites are numbered as they come in the structure.", "The values leave out spin–orbit coupling.", "The remaining notes are on the crystal's structure and ground state.", "In our tests on five chlorides and bromides, the gap in r²SCAN with a U was up to 1.5 eV too narrow. We have tested no fluoride, whose gap may be several eV too narrow.", "r²SCAN+U can choose the wrong magnetic order, or give one to a crystal that really has none."], "values": {"neel_temperature_K": null, "mean_field_temperature_K": 75, "curie_weiss_temperature_K": -75, "model_keeps_the_order": true, "magnon_bandwidth_meV": 20, "fastest_magnon_speed_km_per_s": 11, "slowest_magnon_speed_km_per_s": 1.2, "mean_spins_with_what_they_induce_μB": {"Ni1": 2.0, "Ni2": 2.0}, "chief_couplings": [{"pair": "Ni1–Ni2", "distance_Å": 3.87, "neighbours": 2, "spins": "opposed", "J_meV": -9.5}, {"pair": "Ni1–Ni2", "distance_Å": 6.26, "neighbours": 2, "spins": "opposed", "J_meV": -0.04}, {"pair": "Ni2–Ni2", "distance_Å": 5.12, "neighbours": 2, "spins": "opposed", "J_meV": -0.1}, {"pair": "Ni1–Ni1", "distance_Å": 5.78, "neighbours": 2, "spins": "opposed", "J_meV": -0.26}]}, "structure": {"cell": {"a": 5.121, "b": 5.781, "c": 7.293, "alpha": 76.47, "beta": 74.85, "gamma": 72.16}, "sites": [["Ni", "1a", 0, 0, 0], ["Ni", "1f", 0.5, 0, 0.5], ["Sb", "2i", 0.1061, 0.5872, 0.7159], ["F", "2i", 0.15, 0.6465, 0.1202], ["F", "2i", 0.1772, 0.165, 0.1373], ["F", "2i", 0.1977, 0.3227, 0.439], ["F", "2i", 0.2995, 0.9373, 0.7698], ["F", "2i", 0.2646, 0.8059, 0.462]], "relaxed_in": "r²SCAN+U (U = 2.4 eV on Ni)", "starting_structure": "a calculated one from the Alexandria database"}, "ground_state": {"method": "r²SCAN+U", "program": "dft", "energy_above_hull_meV_per_atom": 85, "magnetic_order": "antiferromagnetic"}, "notes_on_the_results": {"notes": ["They are fitted to E = −Σ J e·e over pairs of unit vectors, so a positive J favours parallel spins. There are 7 couplings, out to 6.3 Å, which take in those of longer bonds. Of the couplings, 3 are too small to tell from none, and taken as none. The fit misses the energies by 0.04 meV per spin, where those energies span 19 meV per spin.", "All of one atom's couplings add up to: Ni1 +19.5, Ni2 +19.2 meV. In such a sum each counts as positive where it favours this order. In the model, parallel spins lie 19 meV per spin above this order, with the structure held.", "In the model this order is stable against every small turn, so no spiral, canting or other order lies lower.", "In a classical Monte Carlo (UppASD) it orders at 16 K, against 75 K in mean field. In one direction the order has next to no stiffness, so the Monte Carlo's figure depends much on the shape of the sample that was simulated, and isn't given as a value."]}, "run_times": {"this_property": ["r²SCAN+U single point, 12 runs (28 atoms, spin-polarised): from 9 s (24 k-points) to 23 s (36 k-points) on 16 vCPUs (AMD EPYC), summing to 3.2 min.", "r²SCAN+U single point, 2 runs (14 atoms, 48 k-points, spin-polarised): 23 to 28 s each on 4 vCPUs (AMD EPYC).", "UppASD, classical Heisenberg Monte Carlo temperature scan with the model's ground state and spin waves (4 spins and 12 couplings per cell, supercells of some thousands of spins): 17 s on 16 vCPUs (AMD EPYC).", "Together these used 59 vCPU-minutes."]}}